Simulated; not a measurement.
{"formula": "ZrMo6S8", "space_group": "R-3", "property": "relaxed structure and formation energy", "method": {"name": "r²SCAN", "program": "dft", "known_error": "On compounds other than oxides and halides in our tests, it missed measured formation enthalpies by 0.06 eV per atom and volumes by 1.6% on average. Its competing phases and elements may have used any of our builds. Put on one zero, their energies agreed within 0.13 meV per atom in nine of ten, but about one magnetic run in fifty ended in another state."}, "notes": ["A learned potential took the relaxation's first steps, and DFT finished it. No distortion of lower symmetry was looked for, except any that an order of spins or orbitals brings, so the crystal may be unstable against one.", "The hull is built from a list of measured and predicted phases of these elements, in the same method. Most of those were relaxed by a learned potential and then loosely by DFT, which in a few left the potential's cell as it was.", "In our tests the cohesive energies of 22 transition metals missed by 0.4 eV per atom on average, and a compound carries its elements' errors in proportion.", "A label such as S1 counts that element's sites, in the structure's order.", "The formation energy is relative to ω-Zr (lower in r²SCAN than its usual form), bcc Mo and orthorhombic S₈.", "Our list of phases has no other structure of this formula, so none was compared."], "caution": "Some of these results are doubtful; see the notes after them.", "structure": {"cell": {"a": 9.054, "c": 11.074}, "sites": [["Zr", "3a", 0, 0, 0], ["Mo", "18f", 0.0203, 0.1779, 0.4002], ["S", "6c", 0, 0, 0.2313], ["S", "18f", 0.0089, 0.6199, 0.7482]], "relaxed_in": "r²SCAN", "before_relaxation": {"source": "a calculated one from the Alexandria database", "space_group": "R-3", "cell": {"a": 9.057, "c": 11.144}, "sites": [["Zr", "3a", 0, 0, 0], ["Mo", "18f", 0.0215, 0.1805, 0.3992], ["S", "6c", 0, 0, 0.2318], ["S", "18f", 0.0097, 0.6192, 0.7491]]}}, "values": {"formation_energy_eV_per_atom": -0.931, "energy_above_hull_meV_per_atom": 16, "cohesive_energy_eV_per_atom": 5.14, "band_gap_eV": 0.28, "gap_is_direct": false, "least_direct_gap_eV": 0.43, "density_g_per_cm3": 5.85, "volume_Å3_per_atom": 17.47, "magnetic_order": "none", "dimensions_of_bonding": 3, "is_polar": false, "nearest_neighbours_Å": {"Mo–S": 2.41, "Zr–S": 2.56}, "neighbours": {"Zr": "8 S (2 at 2.56 and 6 at 2.89 Å, the nearest two 180° apart) [ZrS₈ cube]", "Mo": "5 S at 2.41 to 2.57 Å and 5 Mo (2 at 2.64, 2 at 2.69 and 1 at 3.11 Å)", "S1": "3 Mo at 2.41 Å and 1 Zr at 2.56 Å", "S2": "4 Mo (1 at 2.43, 1 at 2.46 and 2 at 2.57 Å) and 1 Zr at 2.89 Å"}, "lowest_mixture_of_other_formulas": [{"formula": "MoS2", "space_group": "P6_3/mmc", "share_of_atoms": 0.64, "formation_energy_eV_per_atom": -0.977, "structure_is_from": "the Materials Project"}, {"formula": "Mo", "share_of_atoms": 0.187}, {"formula": "Zr5S8", "space_group": "R-3m", "share_of_atoms": 0.173, "formation_energy_eV_per_atom": -1.854, "structure_is_by_analogy": true}], "energy_above_that_mixture_meV_per_atom": 16}, "notes_on_the_results": {"notes": ["With a gap as narrow as this crystal's, r²SCAN can put the wrong valley lowest, as it does in Ge.", "Through its 8 S, Zr shares edges with 6 Mo, and corners with 18 Mo. Through its 5 S, Mo shares edges with 1 Zr and 5 Mo, and corners with 3 Zr and 4 Mo (Mo–S–Mo 121 to 128°).", "No moments survive from a start with parallel spins.", "The band gap is indirect, from a point near k = (0.34, −0.27, 0.46) to the zone-boundary point k = (0, 1, 0.5). The least direct gap lies at a point near k = (0.41, −0.17, 0.5). Here k is in the reciprocal axes of the conventional cell.", "In r²SCAN, a gap as narrow as this crystal's is often half the real one, or less."]}, "run_times": {"relaxation_and_ground_state": ["The learned potential PET-MAD, first guess at the structure, which DFT may not use (15 atoms): 12 s on 4 vCPUs (Intel Xeon).", "r²SCAN single point, 2 runs (15 atoms): 13 s (128 k-points) and 14 s (32 k-points, spin-polarised) on 4 vCPUs (AMD EPYC).", "r²SCAN relaxation (15 atoms, 81 k-points, 6 steps): 8 s on 16 vCPUs (AMD EPYC).", "r²SCAN single point with band energies, 2 runs (15 atoms, 100 k-points): 7 s (bands at 40 k-points) and 12 s (bands at 78 k-points) on 16 vCPUs (AMD EPYC).", "r²SCAN single point with band energies (15 atoms, 100 k-points, bands at 30 k-points): 19 s on 4 vCPUs (AMD EPYC).", "Together these used 11 vCPU-minutes."]}}